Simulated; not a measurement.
{"formula": "TbAl2Si2", "space_group": "P-3m1", "property": "relaxed structure and formation energy", "method": {"name": "r²SCAN", "program": "our DFT code", "known_error": "On compounds of trivalent lanthanides with 4f in the core in our tests, it missed measured volumes by 1.5% and five formation enthalpies by 0.1 eV per atom on average. Its competing phases and elements may have used one too. Put on one zero, their energies agreed within 0.13 meV per atom in nine of ten, but about one magnetic run in fifty ended in another state."}, "notes": ["A learned potential took the relaxation's first steps, and DFT finished it. No distortion of lower symmetry was looked for, except any that an order of spins or orbitals brings, so the crystal may be unstable against one.", "The hull is built from a list of measured and predicted phases of these elements, in the same method. Most of those were relaxed by a learned potential and then loosely by DFT, which in a few left the potential's cell as it was.", "The states at the Fermi level are averaged over about 0.1 eV.", "The formation energy is relative to hcp Tb (taken without spin, though weak 5d moments would lower it by about 20 meV per atom), fcc Al and diamond Si.", "Our list of phases has no other structure of this formula, so none was compared.", "Tb is calculated as trivalent, with its 4f electrons held in the core, so their moment and levels are left out. Its PAW file is pslibrary's, regenerated with an added f projector that was set by agreement with VASP.", "Holding 4f in the core leaves false steps in formation energy from one lanthanide to the next. The energy above the hull mostly cancels these steps. A frozen 4f shell overstates the lanthanides' contraction. In our r²SCAN tests against measured cells, insulators' volumes were typically 2% too large with Pr or Nd and 1 to 2% too small with Dy to Tm, against 0.5% too large with Y, La or Lu."], "values": {"formation_energy_eV_per_atom": -0.426, "energy_above_hull_meV_per_atom": 0, "band_gap_eV": 0.0, "states_at_fermi_level_per_eV_per_atom": 0.31, "unenhanced_sommerfeld_coefficient_mJ_per_K2_per_mol_of_atoms": 0.73, "density_g_per_cm3": 4.46, "volume_Å3_per_atom": 20.04, "magnetic_order_without_4f_moments": "none", "dimensions_of_bonding": 3, "is_polar": false, "nearest_neighbours_Å": {"Al–Si": 2.49, "Tb–Si": 2.97}, "neighbours": {"Tb": "6 Si at 2.97 Å and 6 Al at 3.38 Å", "Al": "4 Si (3 at 2.49 and 1 at 2.52 Å), 3 Al at 3.06 Å and 3 Tb at 3.38 Å", "Si": "4 Al (3 at 2.49 and 1 at 2.52 Å) and 3 Tb at 2.97 Å"}, "shortest_distances_of_other_pairs_Å": {"Si–Si": 3.97}, "lowest_mixture_of_other_formulas": [{"formula": "TbAlSi", "space_group": "I4_1md", "share_of_atoms": 0.6, "formation_energy_eV_per_atom": -0.695, "structure_is_by_analogy": true}, {"formula": "Al", "share_of_atoms": 0.2}, {"formula": "Si", "share_of_atoms": 0.2}], "energy_above_that_mixture_meV_per_atom": -9}, "measured": ["Measured at an unlisted temperature: a = 4.184 Å and c = 6.596 Å (Kranenberg et al., Zeitschrift für anorganische und allgemeine Chemie 625, 1787, 1999; COD 1521449). The relaxed volume is 0.2% larger. In the measured cell, the relaxed fractional coordinates put every atom within 0.02 Å of its measured place.", "Measured: volume 20.00 Å³/atom (diffraction)."], "structure": {"cell": {"a": 4.178, "c": 6.629}, "sites": [["Tb", "1a", 0, 0, 0], ["Al", "2d", "1/3", "2/3", 0.3578], ["Si", "2d", "1/3", "2/3", 0.7382]], "relaxed_in": "r²SCAN", "before_relaxation": {"source": "a measured one from the Crystallography Open Database", "space_group": "P-3m1", "cell": {"a": 4.184, "c": 6.596}, "sites": [["Tb", "1a", 0, 0, 0], ["Al", "2d", "1/3", "2/3", 0.3558], ["Si", "2d", "1/3", "2/3", 0.7398]]}}, "notes_on_the_results": {"notes": ["The relaxed crystal is itself among the listed phases, one from the Materials Project, and the Materials Project or the COD lists a sample in its space group.", "No lower state came from starting with parallel or opposed spins."]}, "run_times": {"relaxation_and_ground_state": ["The learned potential PET-OMat, first guess at the structure, which DFT may not use (5 atoms): 8 s on 4 vCPUs (AMD EPYC).", "Our DFT code, r²SCAN single point, 8 runs: from 5 s (5 atoms, 576 k-points, light settings) to 10 s (5 atoms, 1,125 k-points) on 4 vCPUs (AMD EPYC), summing to 58 s.", "Our DFT code, r²SCAN single point, 2 runs (10 atoms, 288 k-points, spin-polarised, light settings): 7 to 9 s each on 16 vCPUs (AMD EPYC).", "Our DFT code, r²SCAN relaxation (5 atoms, 450 k-points, 5 steps): 11 s on 4 vCPUs (AMD EPYC).", "Our DFT code, r²SCAN single point with band energies (5 atoms, 450 k-points, bands at 258 k-points): 13 s on 4 vCPUs (AMD EPYC).", "Together these used 10 vCPU-minutes."]}}